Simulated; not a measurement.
{"material": "amorphous SiO₂/largely crystalline HfO₂ with an oxide layer of 50% Dy and 50% Pa", "family": "dipole layers between amorphous silica and largely crystalline hafnia", "design": {"dopant": "Dy", "codopant": "Pa", "share": 50}, "added_cations_1e14_per_cm2": {"Dy": 3.63, "Pa": 3.63}, "method": "Learned potentials made this structure. NEP89 quenched the two films, and PET-MAD relaxed them, and then, with every mass set to 25 u, melted the middle of the stack at 5000 K, held it at 3200 K for 4.5 ps, cooled it to 1400 K in 9 ps and then to 100 K, and relaxed it. r²SCAN in our DFT code at 500 eV (PAW, Γ point, dipole correction) then relaxed it for up to 12 steps, towards 0.12 eV/Å. Atoms tagged 0 stayed where the potentials put them, and those tagged 2 moved as one body. The undoped stacks' and crystalline oxides' values were calculated beforehand in our DFT code, with the same PAW files. A threshold shift is the vacuum step of a blank, which is the same stack with a layer of HfO₂, less this stack's. The learned potential is poor for open 4f shells, so it melted Y in place of Dy, and only the DFT relaxation tells the two apart. There Dy is trivalent, with its 4f electrons held in the core, so their levels are left out of the gap.", "check_against_measurements": "This method missed its check: for six elements, differences between mean shifts were 0.32 V off, where 0.25 was allowed and predicting no change gives 0.44. That supports a large change's direction, and not its size. The other quantities are unchecked. Measured with Dy alone, in other stacks: about −0.25 V from a 1 nm cap, of which an unknown share reached the interface (Van Elshocht et al., Journal of Vacuum Science and Technology B 27, 209, 2009). No measured shift was compared for Pa.", "limits": "There is no silicon channel, gate metal or fixed charge, and the layer was put at the interface by hand. The potentials have no explicit long-range electrostatics. PET-MAD's energies favour large dipoles more than r²SCAN's do, so it probably exaggerates differences between layers. The slab's free faces can set its gap. The melt's height is fixed by an assumed volume for each oxide, which the added thickness mostly repeats.", "note": "This is one small glass. Its step scatters from glass to glass by 0.6 to 1.2 V, depending on the layer, so only the mean of many is a prediction. A state's shares are as our DFT code divides it among the atoms, and another division would give other shares.", "caution": "Some of these results are doubtful; see the notes after them.", "zero_of_the_shifts": "The blank only adds HfO₂ to HfO₂, which should shift nothing, yet its vacuum step lies 0.26 ± 0.05 V from that of the stack with no layer, for an unknown cause. So the zero of these shifts is unsure by about that much, and those from the blank were mostly more negative than the measured ones. This layer's mean shift is negative from the blank and positive from the stack with no layer, so the calculation doesn't show which way it moves a threshold.", "threshold_shift_of_all_cells_V": {"mean": -0.192, "standard_error": 0.068, "cells": 128, "mean_from_the_stack_with_no_layer": 0.073}, "r2SCAN": {"vacuum_step_hafnia_less_silica_eV": -1.232, "slab_gap_eV": 2.761, "highest_filled_state_shares": {"O": 0.94, "Si": 0.02, "Hf": 0.01, "Dy": 0.01, "Pa": 0.01}, "lowest_empty_state_shares": {"O": 0.11, "Si": 0.0, "Hf": 0.01, "Dy": 0.0, "Pa": 0.89}, "threshold_shift_V": 0.216, "largest_force_left_eV_per_angstrom": 0.084, "dopants": {"Dy": {"effective_coordination_number": 4.67, "oxygen_bond_angstrom": 2.249, "share_of_its_oxygens_on_Si": 0.24, "share_of_its_oxygens_on_Hf": 0.53}, "Pa": {"effective_coordination_number": 5.8, "oxygen_bond_angstrom": 2.207, "share_of_its_oxygens_on_Si": 0.32, "share_of_its_oxygens_on_Hf": 0.42}}, "Si_O_Si_bridges": 44, "oxygens_on_one_Si": 8, "O_O_bonds": 0}, "structure_from_the_learned_potentials": {"cell_angstrom": [10.5, 10.5, 29.0], "elements": "O Si O O O Si Si Si Si O O Si O O O O Si O O O O O O Si O Si O O O O O Si O O O O Si O O Si O O Si O Si Si O O O Si Si Si Si O Si Si O Si O O O Si Si O O O O O O O O O O Hf O O O Hf Hf Hf O O O Hf O O O O Hf Hf Hf Hf O Hf Hf O O O O O Hf Hf O O O Hf Hf Hf O O O O O O O Hf O O O O O O O Hf O O Hf Hf Hf O O Hf O O O O Hf O O O O O O Hf O O O Dy O Dy O O O Pa O O O Pa Pa O O O O O O Dy Pa Dy", "tags": "100111011111110000011000110101110111101010111000010100011101000001110001222211122121211111112122112221212221222211121112211212122111221122112212111111111111111111111111", "positions_angstrom": [[5.71, 5.246, 15.673], [4.524, 10.298, 5.672], [1.972, 4.996, 6.218], [3.291, 0.137, 9.453], [2.254, 4.598, 10.965], [2.677, 1.142, 10.528], [3.104, 3.962, 6.788], [9.519, 6.171, 11.866], [4.904, 8.092, 10.901], [1.131, 8.375, 10.191], [10.182, 4.695, 11.675], [7.192, 9.996, 13.806], [1.644, 0.117, 11.282], [7.326, 4.08, 10.707], [4.598, 0.019, 7.31], [3.506, 0.895, 5.008], [0.924, 6.164, 6.683], [7.426, 4.479, 6.065], [9.435, 8.549, 8.382], [10.211, 6.928, 13.096], [7.788, 10.327, 12.31], [1.912, 10.171, 6.613], [0.801, 6.593, 8.252], [9.848, 1.529, 6.016], [6.42, 8.276, 11.525], [7.65, 3.282, 12.116], [3.828, 8.836, 5.448], [6.249, 1.181, 10.522], [4.62, 3.964, 6.121], [7.855, 0.663, 14.887], [4.606, 3.418, 10.32], [0.008, 7.612, 9.268], [3.237, 8.404, 7.966], [3.824, 1.434, 11.671], [7.181, 6.327, 9.571], [1.341, 4.364, 13.651], [1.9, 8.974, 11.486], [7.57, 10.186, 7.265], [6.073, 2.791, 12.512], [2.565, 8.672, 6.492], [8.547, 2.058, 11.525], [9.697, 3.078, 6.422], [5.201, 2.215, 11.254], [5.095, 6.44, 11.017], [6.761, 6.714, 11.106], [2.15, 1.126, 5.891], [9.974, 0.565, 7.329], [9.91, 5.659, 6.299], [6.497, 2.114, 6.652], [3.123, 3.858, 9.772], [7.138, 0.727, 6.081], [7.787, 0.724, 10.971], [8.919, 4.444, 6.771], [8.658, 4.427, 8.389], [4.135, 9.626, 8.594], [7.303, 4.743, 9.231], [5.195, 8.838, 9.481], [1.126, 4.031, 12.081], [6.092, 4.233, 8.267], [5.472, 8.474, 16.505], [2.488, 2.455, 6.787], [8.942, 10.105, 8.147], [6.124, 3.7, 6.724], [1.508, 7.546, 6.009], [8.492, 1.073, 5.236], [1.127, 2.404, 12.106], [8.574, 0.147, 9.664], [9.664, 6.863, 10.405], [3.309, 4.565, 8.253], [6.03, 0.002, 5.136], [0.724, 1.404, 5.159], [2.294, 2.438, 9.647], [3.606, 2.787, 22.174], [5.356, 3.903, 22.455], [0.109, 5.313, 21.973], [5.349, 5.274, 23.924], [1.888, 4.186, 20.229], [7.242, 0.284, 19.885], [7.083, 5.481, 19.794], [7.109, 1.32, 23.564], [7.106, 0.064, 21.982], [8.854, 4.194, 20.281], [1.855, 0.024, 23.936], [5.244, 2.872, 18.423], [7.103, 8.037, 22.165], [1.842, 1.489, 20.116], [1.877, 9.442, 20.226], [5.54, 2.13, 16.557], [1.818, 8.229, 18.474], [3.597, 0.308, 19.835], [0.107, 5.647, 19.852], [1.85, 2.947, 18.556], [3.594, 5.314, 21.973], [8.928, 2.972, 18.571], [8.86, 3.902, 22.458], [8.853, 5.277, 23.925], [7.073, 9.319, 18.564], [5.359, 6.686, 19.946], [8.861, 0.024, 23.934], [5.356, 0.025, 23.938], [5.354, 9.155, 22.465], [3.617, 5.61, 19.874], [3.603, 0.063, 21.981], [0.016, 9.648, 18.348], [0.108, 2.787, 22.175], [3.6, 6.565, 23.558], [1.856, 3.904, 22.461], [0.133, 0.411, 19.905], [0.108, 0.065, 21.977], [0.102, 8.039, 22.168], [5.36, 2.467, 23.984], [1.848, 7.718, 23.988], [8.807, 6.672, 20.093], [7.18, 6.822, 18.112], [5.537, 1.406, 19.751], [3.607, 1.318, 23.564], [7.057, 3.923, 18.382], [8.894, 8.646, 16.607], [8.908, 9.432, 20.345], [1.859, 2.467, 23.992], [5.354, 7.715, 23.986], [0.196, 1.972, 15.102], [3.48, 1.719, 18.281], [7.101, 6.568, 23.554], [0.065, 4.297, 18.312], [7.099, 5.313, 21.969], [5.339, 8.214, 18.525], [8.854, 9.155, 22.461], [0.108, 1.316, 23.565], [10.31, 9.974, 14.722], [0.166, 1.747, 18.167], [8.858, 8.161, 18.655], [7.11, 2.788, 22.171], [8.85, 7.717, 23.985], [9.379, 5.982, 15.573], [3.74, 4.298, 18.282], [1.852, 9.155, 22.462], [3.602, 8.038, 22.174], [3.648, 9.52, 18.259], [8.834, 3.231, 16.448], [1.853, 5.275, 23.935], [8.857, 2.468, 23.991], [5.254, 9.438, 20.33], [0.102, 6.569, 23.558], [5.628, 10.29, 14.054], [7.895, 6.201, 12.133], [2.849, 0.627, 14.793], [6.919, 3.393, 15.323], [7.979, 1.132, 17.898], [7.146, 7.159, 15.793], [5.318, 4.163, 20.312], [1.522, 8.565, 16.421], [8.142, 3.822, 13.531], [1.263, 0.843, 13.662], [3.473, 8.557, 11.441], [1.894, 6.737, 20.027], [0.103, 7.059, 18.317], [0.189, 4.281, 15.558], [9.31, 0.375, 16.388], [3.518, 6.901, 18.071], [1.613, 6.106, 15.556], [1.474, 8.919, 13.034], [8.894, 1.534, 20.143], [1.981, 3.65, 16.545], [7.663, 8.525, 14.238], [3.561, 5.418, 16.36], [0.307, 7.767, 14.984], [4.675, 0.045, 15.911]]}, "structure_after_r2SCAN": {"cell_angstrom": [10.5, 10.5, 29.0], "elements": "O Si O O O Si Si Si Si O O Si O O O O Si O O O O O O Si O Si O O O O O Si O O O O Si O O Si O O Si O Si Si O O O Si Si Si Si O Si Si O Si O O O Si Si O O O O O O O O O O Hf O O O Hf Hf Hf O O O Hf O O O O Hf Hf Hf Hf O Hf Hf O O O O O Hf Hf O O O Hf Hf Hf O O O O O O O Hf O O O O O O O Hf O O Hf Hf Hf O O Hf O O O O Hf O O O O O O Hf O O O Dy O Dy O O O Pa O O O Pa Pa O O O O O O Dy Pa Dy", "tags": "100111011111110000011000110101110111101010111000010100011101000001110001222211122121211111112122112221212221222211121112211212122111221122112212111111111111111111111111", "positions_angstrom": [[5.549, 5.408, 15.309], [4.524, 10.298, 5.672], [1.972, 4.996, 6.218], [3.317, 0.149, 9.455], [2.205, 4.697, 10.846], [2.725, 1.192, 10.497], [3.104, 3.962, 6.788], [9.478, 6.182, 11.761], [4.86, 8.094, 10.895], [1.089, 8.405, 10.18], [10.12, 4.698, 11.517], [7.074, 10.06, 13.593], [1.666, 0.17, 11.224], [7.322, 4.126, 10.667], [4.598, 0.019, 7.31], [3.506, 0.895, 5.008], [0.924, 6.164, 6.683], [7.426, 4.479, 6.065], [9.435, 8.549, 8.382], [10.234, 6.95, 12.928], [7.728, 10.384, 12.137], [1.912, 10.171, 6.613], [0.801, 6.593, 8.252], [9.848, 1.529, 6.016], [6.372, 8.277, 11.521], [7.735, 3.342, 12.036], [3.828, 8.836, 5.448], [6.26, 1.35, 10.427], [4.62, 3.964, 6.121], [7.657, 0.748, 14.688], [4.604, 3.559, 10.405], [0.0, 7.62, 9.24], [3.237, 8.404, 7.966], [3.863, 1.495, 11.65], [7.134, 6.364, 9.522], [1.317, 4.483, 13.473], [1.867, 9.019, 11.451], [7.57, 10.186, 7.265], [6.153, 2.859, 12.52], [2.565, 8.672, 6.492], [8.594, 2.113, 11.433], [9.697, 3.078, 6.422], [5.227, 2.319, 11.257], [5.052, 6.443, 10.993], [6.717, 6.732, 11.062], [2.15, 1.126, 5.891], [9.974, 0.565, 7.329], [9.91, 5.659, 6.299], [6.497, 2.114, 6.652], [3.144, 3.915, 9.759], [7.138, 0.727, 6.081], [7.775, 0.827, 10.858], [8.919, 4.444, 6.771], [8.658, 4.427, 8.389], [4.135, 9.626, 8.594], [7.298, 4.783, 9.195], [5.186, 8.841, 9.487], [1.094, 4.106, 11.928], [6.092, 4.233, 8.267], [5.369, 8.611, 16.132], [2.488, 2.455, 6.787], [8.942, 10.105, 8.147], [6.124, 3.7, 6.724], [1.508, 7.546, 6.009], [8.492, 1.073, 5.236], [1.145, 2.48, 11.938], [8.588, 0.204, 9.616], [9.593, 6.872, 10.313], [3.309, 4.565, 8.253], [6.03, 0.002, 5.136], [0.724, 1.404, 5.159], [2.38, 2.472, 9.594], [3.524, 3.087, 21.753], [5.274, 4.203, 22.034], [0.027, 5.613, 21.552], [5.267, 5.574, 23.503], [1.784, 4.487, 19.803], [7.147, 0.554, 19.469], [6.991, 5.761, 19.395], [7.026, 1.62, 23.144], [7.024, 0.364, 21.562], [8.762, 4.499, 19.879], [1.773, 0.324, 23.516], [5.143, 3.158, 18.055], [7.021, 8.337, 21.745], [1.753, 1.777, 19.725], [1.792, 9.741, 19.787], [5.468, 2.319, 16.23], [1.756, 8.512, 18.063], [3.517, 0.593, 19.428], [0.02, 5.941, 19.431], [1.762, 3.218, 18.171], [3.512, 5.614, 21.553], [8.815, 3.245, 18.234], [8.777, 4.202, 22.037], [8.77, 5.577, 23.504], [6.983, 9.596, 18.118], [5.26, 6.962, 19.558], [8.779, 0.324, 23.514], [5.274, 0.325, 23.517], [5.271, 9.455, 22.044], [3.516, 5.896, 19.459], [3.521, 0.363, 21.56], [-0.122, 9.974, 17.926], [0.026, 3.087, 21.755], [3.517, 6.865, 23.138], [1.774, 4.204, 22.041], [0.041, 0.707, 19.505], [0.026, 0.365, 21.556], [0.02, 8.339, 21.748], [5.278, 2.767, 23.564], [1.766, 8.018, 23.568], [8.723, 6.96, 19.687], [7.082, 7.085, 17.749], [5.451, 1.689, 19.36], [3.525, 1.618, 23.144], [6.968, 4.209, 17.953], [8.872, 8.869, 16.228], [8.817, 9.724, 19.925], [1.777, 2.767, 23.571], [5.272, 8.015, 23.566], [0.161, 2.126, 14.872], [3.394, 2.014, 17.913], [7.019, 6.868, 23.133], [-0.071, 4.591, 17.868], [7.017, 5.613, 21.548], [5.263, 8.465, 18.143], [8.772, 9.455, 22.04], [0.026, 1.616, 23.144], [10.167, 10.234, 14.408], [0.056, 2.044, 17.801], [8.766, 8.444, 18.262], [7.028, 3.088, 21.75], [8.767, 8.017, 23.565], [9.163, 6.15, 15.337], [3.647, 4.581, 17.871], [1.77, 9.455, 22.041], [3.519, 8.338, 21.754], [3.604, 9.81, 17.838], [8.73, 3.306, 16.099], [1.771, 5.575, 23.514], [8.775, 2.768, 23.571], [5.186, 9.725, 19.911], [0.02, 6.869, 23.138], [5.498, 10.332, 13.728], [7.859, 6.21, 12.078], [2.823, 0.859, 14.667], [6.771, 3.577, 15.024], [7.878, 1.401, 17.594], [6.984, 7.233, 15.479], [5.235, 4.442, 19.888], [1.469, 8.818, 16.05], [8.292, 3.9, 13.415], [1.248, 0.952, 13.512], [3.428, 8.559, 11.44], [1.805, 7.029, 19.629], [0.024, 7.368, 17.926], [0.021, 4.48, 15.276], [9.229, 0.711, 16.083], [3.409, 7.165, 17.668], [1.315, 6.305, 15.334], [1.399, 9.024, 12.987], [8.806, 1.836, 19.801], [1.878, 3.897, 16.194], [7.604, 8.604, 13.987], [3.376, 5.656, 15.953], [0.04, 7.989, 14.818], [4.652, 0.239, 15.636]]}, "notes_on_the_results": {"known_limit": "Where our DFT code holds a lanthanide's 4f shell in the core, it uses pslibrary's PAW files with an added f projector. That projector was set by agreement with VASP, so a repeat in VASP isn't wholly independent. "}, "run_times": ["melt and quench of 2 cells with the learned potential PET-MAD, 64 runs (168 atoms): 2,068 to 5,717 s each on 4 vCPUs (AMD EPYC, Intel Xeon).", "r²SCAN relaxation in our DFT code, 128 runs (168 atoms): 324 to 1,745 s each on 16 vCPUs (AMD EPYC, Intel Xeon).", "HSE06 single point in our DFT code, 4 runs (168 atoms): 558 to 1,203 s each on 16 vCPUs (AMD EPYC, Intel Xeon)."]}